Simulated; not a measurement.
{"formula": "Al5O7(OH)", "space_group": "P6_3mc", "property": "Bader charges", "method": {"name": "r²SCAN, with Bader's analysis of the density", "program": "our DFT code", "known_error": "In our tests on over 100 crystals, our DFT code's and VASP's mean charges of an element differed by 0.01 e in the median, and by about 0.3 e at most, in perchlorates, where our DFT code's match a calculation with all the electrons."}, "notes": ["Sites are numbered by element in the order of the structure's list, and are given only where an element's atoms differ by 0.05 e or more.", "A Bader charge is not an oxidation state: in a salt it's usually smaller, and in an alloy it also counts how the atoms share the space.", "Our own script averages the atoms' charges, and gives any maximum of the density on a bond between two like atoms of a non-metal or metalloid to those atoms.", "The remaining notes are on the crystal's structure and ground state.", "The gap in r²SCAN is typically 20 to 30% too narrow, by our tests."], "caution": "The crystal's structure or ground state is in some doubt; see the notes after the results.", "structure": {"cell": {"a": 5.577, "c": 8.763}, "sites": [["Al", "2b", "1/3", "2/3", 0], ["Al", "2b", "1/3", "2/3", 0.3893], ["Al", "6c", 0.1657, 0.8343, 0.6823], ["O", "2a", 0, 0, 0.0632], ["O", "2b", "1/3", "2/3", 0.7932], ["O", "6c", 0.1659, 0.8341, 0.2852], ["O", "6c", 0.4856, 0.5144, 0.5469], ["H", "2a", 0, 0, 0.4516]], "relaxed_in": "r²SCAN", "starting_structure": "a calculated one from the Materials Project"}, "values": {"mean_charges_e": {"Al": 2.59, "O": -1.7, "H": 0.66}, "charges_of_unlike_sites_e": {"O1": -1.57, "O2": -1.74, "O3": -1.7, "O4": -1.73}, "mean_basin_volumes_Å3": {"Al": 3.2, "O": 12.6, "H": 1.4}}, "ground_state": {"method": "r²SCAN", "program": "our DFT code", "energy_above_hull_meV_per_atom": 6, "magnetic_order": "none"}, "notes_on_the_results": {"notes": ["The remaining notes are on the crystal's structure and ground state.", "Learned potentials relaxed some other structures of this formula and put them higher, and DFT didn't calculate them, so one may still be lower."]}, "run_times": {"this_property": ["Our DFT code, r²SCAN single point with Bader charges (28 atoms, 245 k-points): 40 s on 4 vCPUs (Intel Xeon)."]}}